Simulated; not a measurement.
{"what": "One Ar atom of 50 eV hits TiN(111), with a full layer of NH in the places of the next N, along the normal, as an ion from a plasma would", "aimed_at": "a point 0.1 Å from the highest Ti atom", "series": "Other records change one of the energy, the projectile, the angle, the aim and the surface.", "method": "Born–Oppenheimer dynamics on r²SCAN forces from plane-wave PAW DFT in VASP, at a cutoff of 400 eV, with the PAW files Ti_sv_GW, N_GW_new, H_GW, O_GW_new and Ar_GW, the Γ point, Gaussian smearing of 0.2 eV and no dipole correction. Our script moved the atoms by velocity Verlet, with a varying time step. The slab was relaxed in r²SCAN, to forces of 0.04 eV/Å, and starts at rest, with no thermal or zero-point motion. The Ar arrives as a neutral atom with 50 eV far from the surface, and stands for an ion that has been neutralised on its way in. The atoms at the slab's back are on weak springs, with friction and a mass of at least 16 daltons, so that they take up the shock as a deep solid would. Atoms over 5.1 Å to the side of the first contact have a weaker friction, which takes up what would have spread sideways, unless the projectile has touched them or they're off their sites. Spin-polarised states are tried as atoms come loose, but only for H and for those with two or more unpaired electrons when free, and not always for fast ones, which can be taken out from 1 Å beyond a bond's length. If a trial's state is lower, and the atom or group that gains the moment is loose, that gets the difference back as motion, having been pulled back by too high a state. Otherwise the difference is lost. Whatever comes clear of the slab is taken out of the cell, and its energy is corrected for the rest of its way by calculating it and the slab apart. The run ends 60 fs after the last atom had 1 eV or was on its way out, or at a limit of time or steps. It goes on for up to 510 fs after the hardest collision while a halogen, or a projectile heavier than He, is driven in and most of the energy is potential, since it may then rebound. If a bond has changed, an atom other than H is over 2 Å from its place, or the slab has gained or lost an atom, it's then relaxed with its back held, which is a sudden quench.", "surface": "The slab was cut from the bulk crystal, with 7 atomic layers, of which 4 are Ti. The lowest 3 are held at the bulk's places. A held layer of O covers its back. The full, ordered layer is an idealised ending. For this impact it was repeated sideways, to 1.75 times the area. The cell is Ti₈₄N₈₄O₂₁H₂₁, over 162 Å², and 10.4 Å thick. Here only 63 atoms count as its back, and the rest are free.", "known_errors": "This is one trajectory, and no yield or mean. The first collision changes smoothly with the aim and the energy, but what leaves and what damage stays can change wholly with a shift of a few tenths of an Å, as a real surface's vibrations would bring. The surface is undamaged, where one under a plasma is soon disordered. The electrons stay in their ground state, so an ion's neutralisation energy and any heating of the electrons are left out. Along the part of its path that lies no more than 1 Å outside the slab, Lindhard and Scharff's formula puts the projectile's loss to them at 2.2 eV (4% of its energy), which is only a rough guide for so slow an atom. The usual cells' sizes and frictions were tested with the learned potential NEP89 and a ZBL repulsion, on 780 impacts of Ar at 25 to 75 eV on 13 surfaces, against cells of about 800 to 1,500 atoms, which for the amorphous ones were wider but no deeper. The projectile's fate was the same in 97%, and the energy that it kept differed by a mean 0.4% of the impact's. Where either cell lost an atom off its top, both lost as many in about 70%. The counts of broken bonds differed by 28% of their mean. This sort of impact hasn't been checked against measurements.", "doubts": ["Some of these results are doubtful; see the notes after them."], "depths": "Depths count down from the host's top, which is the highest atom of its own elements in the slab at rest, outside any loose molecule, and are negative above that. Bonds are judged by distance.", "first_atoms_near_the_line_of_flight_in_r²SCAN": [{"atom": "H", "depth_Å": -1.02, "off_the_line_by_Å": 1.63, "bonded_to": "1 N", "its_shortest_bond_Å": 1.02, "Bader_charge_e": 0.48}, {"atom": "H", "depth_Å": -1.02, "off_the_line_by_Å": 1.75, "bonded_to": "1 N", "its_shortest_bond_Å": 1.02, "Bader_charge_e": 0.48}, {"atom": "H", "depth_Å": -1.02, "off_the_line_by_Å": 1.8, "bonded_to": "1 N", "its_shortest_bond_Å": 1.02, "Bader_charge_e": 0.48}, {"atom": "N", "depth_Å": 0.0, "off_the_line_by_Å": 1.63, "bonded_to": "3 Ti and 1 H", "its_shortest_bond_Å": 1.02, "Bader_charge_e": -1.54}], "outcome_in_r²SCAN": "The Ar is reflected, and keeps 3.00 eV (6.0% of its energy). Nothing else leaves within 436 fs. No bond is left broken or new.", "the_trajectory_in_r²SCAN": {"fs": 436, "steps": 400, "the_projectile's_greatest_depth_Å": -0.08, "its_closest_approaches_Å": {"H": 1.85, "N": 1.88, "Ti": 1.37}, "what_came_clear": [{"what": "Ar", "through": "the top", "clear_after_fs": 141, "kinetic_energy_far_away_eV": 3.0, "degrees_from_the_normal": 8, "turned_by_degrees": 172, "cost_of_the_rest_of_its_way_when_taken_out_eV": 0.02}], "greatest_kinetic_energy_of_one_of_the_slab's_atoms_eV": {"Ti": {"in_the_trajectory": 28.42, "from_a_head-on_collision_of_two_free_atoms": 49.59}, "N": {"in_the_trajectory": 5.88, "from_a_head-on_collision_of_two_free_atoms": 38.44}, "H": {"in_the_trajectory": 0.84, "from_a_head-on_collision_of_two_free_atoms": 4.8}}, "where_the_energy_is_at_the_end_eV": {"the_motion_of_all_that_left": 3.0, "the_motion_of_all_that_stayed": 12.85, "potential_energy": 10.48, "taken_up_by_friction": 22.66, "lost_by_the_total's_error": 1.01}, "some_steps": {"columns": ["fs", "the projectile's depth, Å", "its kinetic energy, eV", "its nearest atom, Å", "the slab's kinetic energy, eV", "the potential energy, eV"], "rows": [[0.8, -3.54, 50.03, "H 3.00", 0.0, -0.03], [5.0, -2.89, 49.94, "H 2.48", 0.0, 0.04], [9.2, -2.24, 49.25, "H 2.06", 0.01, 0.75], [13.4, -1.6, 46.36, "H 1.85", 0.26, 3.43], [17.7, -0.97, 40.0, "N 1.97", 1.41, 8.63], [23.3, -0.3, 16.72, "Ti 1.43", 6.11, 27.28], [25.5, -0.14, 5.01, "Ti 1.37", 13.49, 31.73], [45.7, -0.51, 2.05, "H 2.51", 22.91, 25.09], [64.9, -1.14, 2.47, "H 2.91", 16.29, 31.14], [82.9, -1.78, 2.71, "H 2.71", 8.35, 37.41], [115.9, -2.99, 2.98, "H 2.61", 12.6, 30.08], [132.4, -3.61, 3.03, "H 3.09", 12.35, 28.96], [173.0, null, null, null, 12.27, 26.22], [415.6, null, null, null, 12.0, 12.21]]}}, "the_hardest_collision": {"about": "The step with the greatest force on the projectile, before anything had left. Its potential energy counts from the slab at rest and the projectile far away, and is a single point in each method on r²SCAN's structures. ", "fs": 25.5, "depth_Å": -0.14, "nearest_atom": "Ti", "distance_Å": 1.37, "r²SCAN_force_eV_per_Å": 82.9, "the_projectile's_kinetic_energy_eV": 5.01, "potential_energy_eV": {"r²SCAN": 31.73, "r²SCAN+rVV10": 31.5, "PBEsol": 30.11, "RPBE": 32.43}, "the_methods'_spread": "2.32 eV, which is 5% of the impact's energy", "potential_energy_in_tests_eV": {"r²SCAN with a cutoff of 600 eV": 31.57}}, "starting_structure": {"about": "36 atoms at and beneath the first contact, relaxed in r²SCAN. All places are in Cartesian Å, with x and y from the aim, and z from the host's top. The line of flight crosses x = y = 0 at z = -1.07.", "cell": [[12.934, -4.481, 0.0], [10.347, 8.961, 0.0], [0.0, 0.0, 24.4]], "atoms": ["H 1.63 -0.03 1.02", "H -0.96 1.46 1.02", "H -0.96 -1.53 1.02", "H 1.63 2.95 1.02", "H 1.63 -3.02 1.02", "H -3.54 -0.03 1.02", "N 1.63 -0.03 0.00", "N -0.96 1.46 0.00", "N -0.96 -1.53 0.00", "N 1.63 2.95 0.00", "N 1.63 -3.02 0.00", "N -3.54 -0.03 0.00", "N 4.22 1.46 0.00", "N 4.22 -1.53 0.00", "N -0.96 4.45 0.00", "N -3.54 2.95 0.00", "N -0.96 -4.51 0.00", "Ti -0.09 -0.03 -1.07", "Ti 2.49 1.46 -1.07", "Ti 2.49 -1.53 -1.07", "Ti -0.09 2.95 -1.07", "Ti -0.09 -3.02 -1.07", "Ti -2.68 1.46 -1.07", "Ti -2.68 -1.53 -1.07", "N 0.77 1.46 -2.31", "N 0.77 -1.53 -2.31", "N -1.82 -0.03 -2.31", "N 3.35 -0.03 -2.31", "N -1.82 2.95 -2.31", "N -1.82 -3.02 -2.31", "Ti 1.63 -0.03 -3.52", "Ti -0.96 1.46 -3.52", "Ti -0.96 -1.53 -3.52", "Ti 1.63 2.95 -3.52", "Ti 1.63 -3.02 -3.52", "N -0.09 -0.03 -4.76"]}, "notes_on_the_results": {"doubts": ["The total energy fell by up to 1.01 eV (2% of the impact's energy).", "The run reached its limit of steps at 436 fs, so more might yet have happened."]}, "run_times": ["r²SCAN relaxation in VASP (210 atoms): 7,423 s on 32 vCPUs (AMD EPYC).", "single points of a free atom or molecule in VASP, in several spin states (r²SCAN), 2 runs (1 atoms): 32 to 34 s each on 16 vCPUs (AMD EPYC, Intel Xeon).", "a leg of a r²SCAN trajectory in VASP, 13 runs (211 atoms): 6,516 to 12,511 s each on 32 vCPUs (AMD EPYC, Intel Xeon).", "single points in VASP (r²SCAN, r²SCAN+rVV10, PBEsol, RPBE), 2 runs (210 to 211 atoms): 1,490 to 1,878 s each on 32 vCPUs (AMD EPYC, Intel Xeon).", "single points of a free atom or molecule in VASP, in several spin states (r²SCAN, r²SCAN+rVV10, PBEsol, RPBE) (1 atoms): 54 s on 16 vCPUs (AMD EPYC).", "r²SCAN single point in VASP, with Bader's charges by critic2 (210 atoms): 1,642 s on 32 vCPUs (AMD EPYC).", "single point in VASP (r²SCAN), 2 runs (210 to 211 atoms): 1,894 to 2,853 s each on 32 vCPUs (AMD EPYC, Intel Xeon)."]}